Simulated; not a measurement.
{"fragment": "F", "formula": "F", "covered_by": "I*, 6 in the cell, or 5.9 a nm²", "face": "Ru(0001)", "about": "Part of a network of reactions for the thermal atomic layer deposition of Ru on itself. The slab was cut from the crystal at rev-vdW-DF2's lattice (a = 2.711, c = 4.276 Å), and is 6.4 Å thick, with its lowest 50% of atoms held. In rev-vdW-DF2's tests of this slab with Cl, CO and an adatom, a finer k-mesh than the energies' moved an energy of adsorption by up to 0.01 eV (0.5%), a wider cell (where the site was the same) by 0.01 eV (0.6%), and more held layers by 0.07 eV (3.3%), where the percentages are of those energies' mean size.", "method": "Plane-wave PAW DFT in our DFT code. rev-vdW-DF2 made the structures and vibrations, from starts that learned potentials proposed, and r²SCAN+rVV10, optB88-vdW and RPBE are single points on those structures. optB88-vdW is close kin to rev-vdW-DF2, so their agreement shows little. RPBE has no dispersion, so it binds large fragments too weakly, to the slab and to each other. A star marks what is adsorbed. Energies are electronic, with no zero-point energy unless they say so. PET-MAD ran with D3 dispersion. The slab is Ru64, with its lowest 32 atoms held, in a cell of 1.02 nm² by 22.5 Å, with a dipole correction. Its k-mesh is 2×2 shifted for structures and 3×3 shifted for energies, which are extrapolated from a Gaussian smearing of 0.2 eV. Each energy had a search for lower electronic states. rev-vdW-DF2's also tested for a magnet, and the other methods have spin only where it found one. In a bond or a structure the slab's atoms are marked (s) and the layer's (l), and z is from the slab's highest atom under the layer alone. Atoms count as bonded within 1.22 times the sum of their covalent radii plus 0.1 Å, and hollows of different stacking aren't told apart. Wavenumbers are with the slab held still, so by the reduced mass the stretch of a bond to one of its atoms is too low, by up to about half where that atom is much the lighter. The layer is held still too, so the stretch of a heavy atom's bond to one of its light atoms can be several times too low. The layer's copies are spectators, and whatever the equation names is added to them. Every structure has that same count, which stay whole on the slab but are arranged anew, and its energy is taken against the layer alone, as its own search arranged it, which needn't be the lowest way. What is added can squeeze the spectators into the rest of a small cell, which can cost more than on a wide face at this coverage. Only a metal atom that is added, bare or in a complex, may bond to spectators, and not if one of its ligands is their like. Any other bond to one counts as another species, and so as another step. Whether such a layer would form, or last at a process's temperature, isn't tested here.", "the_layer_alone_in_rev-vdW-DF2": {"copies_by_their_bonds": {"I to 3 Ru": 6}}, "known_errors": ["Against 9 binding energies of H, O and small molecules on Ru, Rh and Ir, derived from measurements, the mean absolute error was 0.33 eV (29% of the mean size) in rev-vdW-DF2, 0.49 (43%) in r²SCAN+rVV10, 0.33 (29%) in optB88-vdW and 0.29 (25%) in RPBE. In rev-vdW-DF2, all of them were too strong. RPBE's error is mostly that of NH₃ and two alkanes, which it binds too weakly or not at all. In rev-vdW-DF2, 7 differences between them of over 0.2 eV (0.61 on average) were 25% off, and 100% had the right sign. So rev-vdW-DF2 missed our pass mark (0.2 eV and 25%, with differences under 50% off and 85% right in sign). Trends between faces are barely tested. No measured case had a halogen, a precursor or a large ligand, or was on Mo or a compound.", "That check is of clean faces. Among spectators only two values were checked, water's binding among O on Ru and CO's barrier to burning among O on Rh (with 0.44 of a layer, against the measured 0.5), and the mean absolute error was 0.18 eV (20% of the mean size) in rev-vdW-DF2, 0.33 (37%) in r²SCAN+rVV10, 0.18 (21%) in optB88-vdW and 0.27 (30%) in RPBE. These are too few for a pass.", "A lower arrangement may exist. A fragment that is no step's reactant has seldom had such a start.", "Of 161 random states and tops on covered faces, a search twice as long from another seed found one lower by over 0.1 eV for 29 (18%), by 1.12 eV at most, and only a higher one for 25. It found one for 1 of the 2 that had none.", "In 14 random cases with no spin in the narrower cells, VASP's r²SCAN+rVV10 gave the saddles' heights over their two ends within 0.008 eV of this program's on average (1.0% of their mean size), and 0.04 eV at worst."], "search": "The learned potential PET-MAD relaxed 56 starts, and then 32 changes to the lowest. Another learned potential relaxed the lowest again. DFT relaxed 4 of the proposed structures.", "reaction": "F(g) → F*", "its_energy_eV": {"covered": {"rev-vdW-DF2": -4.33, "r²SCAN+rVV10": -4.2, "optB88-vdW": -4.32, "RPBE": -3.76, "range": "0.57 eV, 14% of their mean size (0.13 eV without RPBE)", "signs": "agree"}, "clean": {"rev-vdW-DF2": -4.28, "r²SCAN+rVV10": -4.22, "optB88-vdW": -4.25, "RPBE": -3.74}}, "rise_from_the_clean_face_eV": {"rev-vdW-DF2": -0.05, "r²SCAN+rVV10": 0.01, "optB88-vdW": -0.07, "RPBE": -0.02, "range": "0.08 eV, of values near zero (0.08 eV without RPBE)", "signs": "too near zero to tell"}, "in_rev-vdW-DF2": {"bonded": "F to 1 Ru", "bonded_on_the_clean_face": "F to 3 Ru", "bonds_to_the_slab_Å": {"F1–Ru(s)": [1.96]}, "bader_charge_e": -0.64, "work_function_eV": {"the_layer_alone": 4.43, "with_it": 4.6}, "wavenumbers_cm-1": "117 119 460", "to_the_nearest_spectators_Å": ["F1–I(l) 3.89", "F1–I(l) 3.89", "F1–I(l) 3.90"], "structure_Å": "F1 0.00 0.00 1.96; Ru(s) 0.00 0.00 0.00; I(l) -2.79 2.69 2.28; I(l) -0.93 -3.76 2.28; I(l) 3.74 1.06 2.27"}, "run_times": ["a search for a fragment's layers with the learned potential PET-MAD (74 atoms): 681 s on 16 vCPUs (AMD EPYC).", "anneals by molecular dynamics, and relaxations with a learned potential, and not DFT (70 atoms): 118 s on one shared H100.", "relaxations with a learned potential, and not DFT, 2 runs (70 to 71 atoms): 1 to 2 s each on one shared H100.", "rev-vdW-DF2 relaxation of a slab in our DFT code, 8 runs (70 to 71 atoms): 32 to 234 s each on 16 vCPUs (AMD EPYC, Intel Xeon).", "rev-vdW-DF2 single point on a slab in our DFT code, with a search for lower electronic states, 3 runs (70 to 71 atoms): 19 to 271 s each on 16 vCPUs (AMD EPYC).", "a search for a fragment's poses with the learned potential PET-MAD (65 atoms): 40 s on 16 vCPUs (AMD EPYC).", "a search for a fragment's poses among spectators with the learned potential PET-MAD (71 atoms): 231 s on 16 vCPUs (Intel Xeon).", "r²SCAN+rVV10 single point on a slab in our DFT code, with a search for lower electronic states, 2 runs (70 to 71 atoms): 115 s each on 16 vCPUs (AMD EPYC).", "optB88-vdW single point on a slab in our DFT code, with a search for lower electronic states, 2 runs (70 to 71 atoms): 55 to 85 s each on 16 vCPUs (AMD EPYC, Intel Xeon).", "RPBE single point on a slab in our DFT code, with a search for lower electronic states, 2 runs (70 to 71 atoms): 43 to 80 s each on 16 vCPUs (AMD EPYC, Intel Xeon).", "rev-vdW-DF2 force constants of an adsorbate by finite differences in our DFT code (71 atoms): 122 s on 16 vCPUs (Intel Xeon)."]}